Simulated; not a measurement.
{"formula": "Ge3TeSe2", "space_group": "P2_1/m", "property": "Seebeck coefficient against doping and temperature", "of": {"carriers": "holes"}, "method": {"name": "Boltzmann equation at a constant relaxation time, on r²SCAN's bands with spin–orbit coupling and without rVV10", "program": "The DFT code and BoltzTraP2 26.3.1", "known_error": "In our tests on 18 doped crystals with gaps under 1 eV in r²SCAN, it missed 76 measured coefficients by 24 μV/K in the median, and nine in ten by under 100. Our checks add no k-points between the lines that a note describes, so a value can occasionally be off by several times what they show, above all where many bands cross near an edge, as in a supercell."}, "notes": ["The undoped values hang on the gap, and the coefficient above all on the assumption that electrons and holes have the same relaxation time.", "Each mass is that of one parabolic band with as many holes and the same conductivity or Seebeck coefficient. Those are of the holes alone, and count the undoped crystal's own among them.", "While one sign of carrier conducts, the coefficient depends on how the relaxation time changes with energy, and not on its length. The second set of values has scattering in proportion to the density of states, which in doped crystals missed measurements by more, nearly always falling short, and sometimes had the wrong sign.", "The highest power factor is sought among the dopings of 10¹⁷ to 10²¹ per cm³ that give the coefficient the carriers' own sign, and leave the Fermi level within 0.5 eV of the gap.", "Doping only moves the Fermi level in the static crystal's bands, which is crude at 10²¹ per cm³. Phonon drag and polarons are left out, and whether the crystal can be so doped or so heated isn't calculated."], "caution": "Some of these results are doubtful; see the notes after them.", "structure": {"cell": {"a": 6.045, "b": 3.93, "c": 12.611, "beta": 96.72}, "sites": [["Ge", "2e", 0.1502, 0.25, 0.156], ["Ge", "2e", 0.2141, 0.25, 0.5104], ["Ge", "2e", 0.3569, 0.25, 0.838], ["Te", "2e", 0.5564, 0.25, 0.3721], ["Se", "2e", 0.7632, 0.25, 0.0467], ["Se", "2e", 0.9708, 0.25, 0.7276]], "relaxed_in": "r²SCAN+rVV10", "starting_structure": "a calculated one from the Alexandria database"}, "values": {"net_doping_per_cm3": [1e+18, 1e+19, 1e+20, 1e+21], "seebeck_coefficient_microvolt_per_K": {"300 K": [413, 289, 105, 18], "600 K": [-117, 136, 158, 39], "900 K": [-118, -58, 159, 64]}, "seebeck_coefficient_with_scattering_by_density_of_states_microvolt_per_K": {"300 K": [308, 266, 101, -25], "600 K": [-163, 50, 146, -30], "900 K": [-92, -52, 135, -19]}, "seebeck_coefficient_by_axis_microvolt_per_K": {"best conducting": {"300 K": [434, 278, 94, 16], "600 K": [-118, 180, 143, 35], "900 K": [-82, -21, 180, 61]}, "second": {"300 K": [415, 309, 121, 15], "600 K": [-50, 142, 175, 30], "900 K": [-98, -34, 148, 47]}, "third": {"300 K": [-56, 202, 71, 110], "600 K": [-352, -335, 132, 171], "900 K": [-336, -341, -62, 206]}}, "conductivity_over_relaxation_time_1e18_per_ohm_m_s": {"300 K": [0.045, 0.41, 3.9, 26], "600 K": [0.56, 0.61, 3.8, 26], "900 K": [2.0, 1.9, 3.9, 25]}, "conductivity_over_relaxation_time_by_axis_1e18_per_ohm_m_s": {"best conducting": {"300 K": [0.081, 0.75, 6.6, 47], "600 K": [0.76, 0.92, 6.0, 46], "900 K": [2.7, 2.6, 5.8, 44]}, "second": {"300 K": [0.049, 0.45, 5.0, 28], "600 K": [0.72, 0.8, 5.4, 28], "900 K": [2.7, 2.6, 5.7, 28]}, "third": {"300 K": [0.0039, 0.02, 0.087, 2.5], "600 K": [0.2, 0.097, 0.11, 3.2], "900 K": [0.71, 0.57, 0.23, 4.0]}}, "undoped_seebeck_coefficient_microvolt_per_K": {"300 K": -245, "600 K": -147, "900 K": -125}, "undoped_seebeck_coefficient_with_scattering_by_density_of_states_microvolt_per_K": {"300 K": -371, "600 K": -180, "900 K": -96}, "undoped_seebeck_coefficient_by_axis_microvolt_per_K": {"best conducting": {"300 K": -298, "600 K": -148, "900 K": -89}, "second": {"300 K": -85, "600 K": -85, "900 K": -104}, "third": {"300 K": -522, "600 K": -347, "900 K": -335}}, "undoped_conductivity_over_relaxation_time_1e18_per_ohm_m_s": {"300 K": 0.024, "600 K": 0.59, "900 K": 2.0}, "undoped_conductivity_over_relaxation_time_by_axis_1e18_per_ohm_m_s": {"best conducting": {"300 K": 0.031, "600 K": 0.8, "900 K": 2.7}, "second": {"300 K": 0.029, "600 K": 0.74, "900 K": 2.7}, "third": {"300 K": 0.011, "600 K": 0.22, "900 K": 0.73}}, "undoped_carriers_of_each_sign_per_cm3": {"300 K": 1.5e+17, "600 K": 4.4e+18, "900 K": 1.8e+19}, "fermi_level_below_the_valence_band_top_eV": {"300 K": [-0.08, -0.02, 0.07, 0.48], "600 K": [-0.13, -0.09, 0.05, 0.46], "900 K": [-0.14, -0.11, 0.02, 0.43]}, "conductivity_mass_in_electron_masses": {"300 K": [0.69, 0.69, 0.72, 1.1], "600 K": [0.72, 0.72, 0.74, 1.1], "900 K": [0.76, 0.76, 0.77, 1.1]}, "seebeck_mass_in_electron_masses": {"300 K": [0.94, 0.94, 0.82, 0.61], "600 K": [0.79, 0.79, 0.72, 0.65], "900 K": [0.7, 0.7, 0.66, 0.73]}, "highest_power_factor_over_relaxation_time_1e10_W_per_m_K2_s": {"300 K": 4.9, "600 K": 9.5, "900 K": 12}, "doping_at_that_power_factor_per_cm3": {"300 K": 5e+19, "600 K": 1e+20, "900 K": 2e+20}, "seebeck_coefficient_at_that_power_factor_microvolt_per_K": {"300 K": 160, "600 K": 158, "900 K": 132}, "gap_of_these_bands_eV": 0.24}, "ground_state": {"method": "r²SCAN+rVV10", "program": "dft", "energy_above_hull_meV_per_atom": 76, "magnetic_order": "none"}, "notes_on_the_results": {"notes": ["The undoped crystal's own electrons and holes change the coefficient by 10 μV/K or more up to 10¹⁸ per cm³ at 300 K, up to 10¹⁹ at 600 K and up to 10²⁰ at 900 K, and the second set's often at heavier doping and lower temperature too. Those values, of which some even have their sign reversed, hang on the gap, and on giving electrons and holes the same relaxation time. r²SCAN usually makes a gap too narrow. HSE06 gives these bands a gap of 0.42 eV.", "The bands have a gap of 0.24 eV, against a gap of 0.28 eV without spin–orbit coupling.", "The sums count the calculated bands' states within 1.2 eV of the band edges, with BoltzTraP2's limit on the Fermi function's argument (fd._FD_XMAX) set to 60. For the second set, our script finds the mean squared velocity at each energy in bins of 0.005 meV, on up to eight randomly shifted k-meshes.", "BoltzTraP2 interpolated the bands from 2,236 k-points that symmetry leaves distinct, and misses further points near the edges by about 1 meV. The crystal's lattice planes lie up to 12.5 Å apart, so each k-point near a band edge was put on a line of 16 across the zone, at right angles to those planes. As a check, the sums were repeated with lines of half as many, and with a Fourier series that is smoother from one line to the next, and on a coarser mesh of the interpolated bands, each time with other random shifts. That changes the given tables of Seebeck coefficients and conductivities by 2% or less, with a coefficient's size taken as at least 86 μV/K and at most 500.", "The values without an axis are for grains of all orientations side by side. In so low a symmetry the axes are the conductivity's principal ones, which are found anew at each doping and temperature. It can conduct under 5% as well along the third as it does at best, so the coefficient there is of little use, and a few carriers of the other sign can set it.", "The remaining notes are on the crystal's structure and ground state.", "The crystal's relaxation moved far from the starting structure.", "Another structure of this formula, one from OQMD in space group P3m1, lies 21 meV per atom below the crystal.", "In r²SCAN+rVV10, a gap as narrow as this crystal's is often half the real one, or less."]}, "run_times": {"this_property": ["r²SCAN single point, 2 runs (12 atoms): 12 s (36 k-points) and 26 s (140 k-points) on 4 vCPUs (AMD EPYC).", "r²SCAN single point with band energies (12 atoms, 80 k-points, bands at 148 k-points): 14 s on 16 vCPUs (AMD EPYC).", "r²SCAN single point with band energies, 2 runs (12 atoms, 80 k-points): 22 s (bands at 10 k-points) and 27 s (bands at 21 k-points) on 4 vCPUs (AMD EPYC).", "r²SCAN+SOC single point with band energies, 5 runs (12 atoms, 70 k-points): from 17 s (bands at 44 k-points) to 97 s (bands at 112 k-points) on 16 vCPUs, summing to 4.8 min.", "r²SCAN+SOC single point with band energies, 8 runs (12 atoms, 70 k-points): from 74 s (bands at 219 k-points) to 4.8 min (bands at 218 k-points) on 16 vCPUs (Intel Xeon), summing to 23 min.", "BoltzTraP2, band interpolation and Boltzmann transport, 2 runs (12 atoms, 9 bands, 2,236 irreducible k-points): 95 s to 1.9 min each on 16 vCPUs (AMD EPYC).", "BoltzTraP2, band interpolation and Boltzmann transport, 2 runs (12 atoms, 9 bands): 64 s (1,288 irreducible k-points) and 94 s (2,236 irreducible k-points) on 4 vCPUs (AMD EPYC).", "Together these used 8.8 vCPU-hours."]}}